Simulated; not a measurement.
{"reaction": "ZnMe(vinyl) → ZnMe + vinyl", "what": "Loss of vinyl from methyl(vinyl)zinc as a radical, in the gas", "ligands": {"Me": "methyl", "vinyl": "vinyl"}, "about": "Each species is calculated as one uncharged molecule in vacuum, in its lowest form found, whatever its form in a real solid, liquid or vapour. Molecules are chosen to fill series, and some have never been made.", "series": ["Loss of vinyl from MMe(vinyl) as a radical, in the gas", "Loss of X from ZnMeX as a radical, in the gas", "Loss of vinyl from Zn(vinyl)Z as a radical, in the gas"], "method": {"program": "The DFT code, in Gaussian basis sets, with all electrons and scalar relativity (X2C).", "structures": "Shapes, conformers and spins were searched with the learned potential OrbMol-v2. The lowest few of each spin were then relaxed in PBE0-D3(BJ), which also gave the harmonic vibrations. That used x2c-TZVPPall on C and H, and the energies' basis on other atoms.", "energies": "Single points on those structures, each with a search for lower electronic states, in x2c-TZVPPall (quadruple zeta from K on) with added diffuse functions, and with no counterpoise correction. Open shells are unrestricted, and so is a singlet where that lowers it. Each species has the spin that is lowest in ωB97M-V, which is the main method. ωB97M(2) is a double hybrid.", "CCSD(T)": "On restricted Hartree–Fock orbitals, in x2c-TZVPPall, plus MP2's change on going to x2c-QZVPPall with added diffuse functions. Hf to Hg instead have cc-pwCVTZ-PP and cc-pwCVQZ-PP, with core potentials. The valence is correlated, with any shells just under it, and the rest is frozen. It isn't extrapolated to a complete basis.", "thermal_terms": "An ideal gas at 1 bar, of rigid rotors with PBE0-D3(BJ)'s unscaled harmonic vibrations. The entropy of modes under about 100 cm⁻¹ is damped by Grimme's formula. Only one conformer counts, so entropies and free energies of floppy molecules are rough. All the methods share these terms, and the spin–orbit shift.", "charges_and_bond_orders": "Intrinsic charges and spin populations come from the DFT code's own form of intrinsic atomic orbitals, and bond orders are Wiberg–Mayer indices in similar orbitals.", "spin_orbit_coupling": "Only degenerate radicals' first-order lowering is counted, from their PBE0 orbitals, or for a free atom from the DFT code's built-in PBE atom."}, "check_against_measurements": "This reaction counts as unchecked, as the check had too few cases like it. On 36 measured main-group bond enthalpies (nearly all to H, halogens or alkyls, and none of them to Ga or In), ωB97M-V is off by a mean of 10 kJ/mol (3.1%), and passes the marks that were set beforehand.", "check_of_the_search": "Of 139 random reactions that were searched again, with 2.5 times the effort and other random starts, 0 of 263 species and 2 of 32 saddles came out over 4 kJ/mol lower. The largest fall in a barrier was 41 kJ/mol (13%). The reaction enthalpies moved by a mean of 0.1 kJ/mol (0.04%). That leaves out 1 whose repeat hadn't ended.", "products_less_reactants": {"enthalpy_at_298_K_kJ_per_mol": {"ωB97M-V": 339.7, "PBE0-D3(BJ)": 324.8, "r²SCAN-D4": 315.8, "ωB97M(2)": 346.6, "CCSD(T)": 351.2}, "agreement": "The 5 values agree on its sign. They span 35 kJ/mol, or 10% of ωB97M-V's.", "its_parts_kJ_per_mol": {"ωB97M-V electronic energy": 353.1, "spin–orbit shift": 0.0, "PBE0-D3(BJ) zero-point energy": -15.6, "heating to 298 K": 2.3}, "PBE0-D3(BJ)_entropy_at_298_K_J_per_mol_K": 154, "ωB97M-V_Gibbs_energy_at_1_bar_kJ_per_mol": {"298 K": 294, "500 K": 261, "700 K": 229}, "D3(BJ)_dispersion's_part_of_PBE0's_value_kJ_per_mol": 4.9}, "the_broken_bond_in_PBE0-D3(BJ)": {"ligand": "vinyl", "distances_Å": {"Zn–C": 1.915}, "bond_order": 0.52, "relaxed_force_constant_N_per_m": 241, "ligand's_intrinsic_charge_e": -0.6, "ligand's_Bader_charge_e": -0.44, "electronic_energy_to_part_the_unrelaxed_fragments_kJ_per_mol": 366, "their_relaxation_afterwards_kJ_per_mol": {"the rest": -4, "the ligand": -24}}, "ceilings_on_the_rate": {"method": "A rough ceiling, as no path was searched: the equilibrium constant, times the rate at which the two products would rejoin if every collision of hard spheres 5 Å across did so, and at most kT/h. A barrier to rejoining, a change of spin or the need to line up makes the real rate lower, perhaps by powers of ten. It's the forward rate alone, in the high-pressure limit, so a small molecule at a reactor's pressure can be far slower, and a surface far faster. The rates aren't checked against measurements, and an error of 10 kJ/mol changes one 8-fold at 300 °C. The methods share their entropies, whose error can be tenfold too, and isn't in the spread.", "200 °C": {"log10_of_the_rate_per_s": {"ωB97M-V": -19.4, "PBE0-D3(BJ)": -17.7, "r²SCAN-D4": -16.8, "ωB97M(2)": -20.2, "CCSD(T)": -20.7}, "spread_across_methods_in_powers_of_ten": 3.9, "in_ωB97M-V": {"set_by": "the products' parting", "ΔH_kJ_per_mol": 339, "log10_of_the_prefactor_of_exp(−ΔH/RT)_per_s": 18.0}}, "300 °C": {"log10_of_the_rate_per_s": {"ωB97M-V": -12.8, "PBE0-D3(BJ)": -11.5, "r²SCAN-D4": -10.7, "ωB97M(2)": -13.5, "CCSD(T)": -13.9}, "spread_across_methods_in_powers_of_ten": 3.2, "in_ωB97M-V": {"set_by": "the products' parting", "ΔH_kJ_per_mol": 338, "log10_of_the_prefactor_of_exp(−ΔH/RT)_per_s": 18.0}}, "400 °C": {"log10_of_the_rate_per_s": {"ωB97M-V": -8.2, "PBE0-D3(BJ)": -7.1, "r²SCAN-D4": -6.4, "ωB97M(2)": -8.8, "CCSD(T)": -9.1}, "spread_across_methods_in_powers_of_ten": 2.8, "in_ωB97M-V": {"set_by": "the products' parting", "ΔH_kJ_per_mol": 337, "log10_of_the_prefactor_of_exp(−ΔH/RT)_per_s": 17.9}}}, "species": [{"species": "ZnMe(vinyl)", "name": "methyl(vinyl)zinc", "formula": "C3H6Zn", "spin": "singlet", "starts_relaxed": {"by the learned potential": 32, "by DFT, until clearly higher": 1}, "in_PBE0-D3(BJ)": {"bonds_to_the_centre": [{"ligand": "Me", "count": 1, "distances_Å": {"Zn–C": 1.922}, "bond_order": 0.57, "relaxed_force_constant_N_per_m": 233, "ligand's_intrinsic_charge_e": -0.58}, {"ligand": "vinyl", "count": 1, "distances_Å": {"Zn–C": 1.915}, "bond_order": 0.52, "relaxed_force_constant_N_per_m": 241, "ligand's_intrinsic_charge_e": -0.6}], "angles_degrees": {"C–Zn–C": [179]}, "centre's_charge_e": {"intrinsic": 1.19, "Bader": 0.84}, "dipole_moment_D": 0.16, "highest_filled_level_eV": -7.31, "orbital_gap_eV": 6.72, "zero_point_energy_kJ_per_mol": 201.4, "entropy_at_298_K_J_per_mol_K": 334, "strongest_harmonic_infrared_bands_[cm⁻¹,km/mol]": [[614, 52], [683, 63], [991, 39], [3098, 24], [3114, 26]], "atoms_Å": "Zn 0.000 0.000 0.000; C 0.138 1.148 -1.535; H 0.003 0.588 -2.463; H 1.117 1.631 -1.577; H -0.620 1.935 -1.508; C 0.927 -1.456 2.305; C -0.115 -1.140 1.534; H 1.930 -1.082 2.117; H 0.835 -2.109 3.171; H -1.072 -1.575 1.824"}}, {"species": "ZnMe", "name": "methylzinc", "formula": "CH3Zn", "spin": "doublet", "⟨S²⟩_in_ωB97M-V": 0.756, "starts_relaxed": {"by the learned potential": 16, "by DFT, until clearly higher": 3}, "in_PBE0-D3(BJ)": {"bonds_to_the_centre": [{"ligand": "Me", "count": 1, "distances_Å": {"Zn–C": 2.005}, "bond_order": 0.64, "relaxed_force_constant_N_per_m": 138, "ligand's_intrinsic_charge_e": -0.57}], "centre's_charge_e": {"intrinsic": 0.57, "Bader": 0.32}, "centre's_intrinsic_spin_population": 0.57, "dipole_moment_D": 0.25, "highest_filled_level_eV": -5.12, "orbital_gap_eV": 2.98, "zero_point_energy_kJ_per_mol": 89.6, "entropy_at_298_K_J_per_mol_K": 254, "strongest_harmonic_infrared_bands_[cm⁻¹,km/mol]": [[452, 9], [1099, 5], [1432, 8], [3048, 14], [3156, 14]], "atoms_Å": "Zn 0.000 0.000 0.000; C -0.576 1.167 -1.526; H -1.552 1.592 -1.293; H -0.636 0.559 -2.429; H 0.159 1.962 -1.656"}}, {"species": "vinyl", "name": "vinyl radical", "formula": "C2H3", "smiles": "[CH]=C", "spin": "doublet", "⟨S²⟩_in_ωB97M-V": 0.762}], "run_times": ["search over shapes, conformers and spins, with the learned potential OrbMol-v2, 3 runs (5 to 10 atoms): 14 to 35 s each on 4 vCPUs (AMD EPYC).", "PBE0-D3(BJ) relaxations and vibrations, in the DFT code, 3 runs (5 to 10 atoms): 19 to 120 s each on 4 vCPUs (AMD EPYC).", "single points in four functionals, with PBE0's charges and bond orders, in the DFT code, 3 runs (5 to 10 atoms): 16 to 92 s each on 4 vCPUs (AMD EPYC).", "CCSD(T) in a triple-zeta basis, and MP2 in a quadruple-zeta one, in the DFT code (10 atoms): 49 s on 8 vCPUs (AMD EPYC).", "CCSD(T) in a triple-zeta basis, and MP2 in a quadruple-zeta one, in the DFT code, 2 runs (5 atoms): 8 to 20 s each on 4 vCPUs (AMD EPYC).", "PBE0-D3(BJ) single points of the two unrelaxed fragments, in the DFT code (5 atoms): 7 s on 4 vCPUs (AMD EPYC)."]}